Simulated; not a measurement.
{"material": "Ba₀.₅Ca₀.₅TiO₃/KTaO₃ on SrTiO₃(001)", "family": "junctions of perovskite oxides", "design": {"substrate": "SrTiO3", "face": "001", "first": "Ba0.5Ca0.5TiO3", "second": "KTaO3"}, "junction": "Ba₀.₅Ca₀.₅TiO₃/KTaO₃ on SrTiO₃(001)", "structure": "perovskite", "substrate": "SrTiO₃", "face": "(001)", "method": {"program": "dft", "version": "0.2.0 for most permittivities and relaxations of superlattices", "settings": "PAW at 520 eV. Each layer is relaxed in r²SCAN as a strained bulk crystal. Its band edges are those of a dielectric-dependent hybrid, which is PBE0 with its share of exact exchange set once to the inverse of the layer's electronic permittivity in r²SCAN. r²SCAN adds the shifts from a finer k-mesh and from spin–orbit coupling. The potentials at the atoms of an r²SCAN superlattice line up the two layers, whose middles are held while the interfaces relax, and the barriers are the mean of its two interfaces'."}, "check_against_measurements": {"summary": "The barrier for holes was compared with five measured junctions (Schafranek et al., 2011; Treske et al., 2015; Baniecki et al., 2017; Kim et al., 2019; Hoffmann et al., 2026), which are too few for a verdict. Two of the five are photoemission values that their authors think 0.3 and 0.4 eV too small, and two more junctions were left out since laboratories disagree. Its mean error was 0.58 eV in a value, more than the measured values' mean size of 0.34 eV, and 0.43 eV in a change between two junctions, which beats predicting no change (0.73 eV) only through one of the five. Two barriers calculated as 1.1 eV were measured as 0.16 and 0.30 eV, and one calculated as −0.54 eV as 0.15 eV. HSE06, which hadn't been chosen beforehand, did better on the same five, with 0.37 eV in a value and 0.16 eV in a change. The barrier for electrons did worse than predicting no change, with a mean error of 1.2 eV on six junctions, whose values were derived from valence offsets and gaps, or from tunnelling fits that their authors call underestimates (Kim et al., 2017 and 2019; Cho et al., 2021). Alloys and the gaps are unchecked.", "properties": {"barrier for holes": {"bar": "missed, with too few cases, an error in a change of 0.43 eV, against a bar of 0.35 and 0.73 for predicting no change, and an error in a value of 0.58 eV, against a bar of 0.17", "least_change_taken_as_resolved": "0.75 eV"}}, "failed": {"barrier for electrons": "an error in a change of 0.83 eV, against a bar of 0.13 and 0.27 for predicting no change"}}, "warnings": "An alloy is one small ordered cell, the interfaces are undoped, and the atoms don't vibrate. Whether a layer could be grown, or would relax its strain, separate or take another structure, is untested. Each bulk layer keeps a centre of inversion, so a ferroelectric is calculated unpolarised. The superlattice's free planes can polarise. In five junctions with a titanate, barring their moves in the plane changed the r²SCAN line-up by up to 0.05 eV. Relaxed in the DFT code's r²SCAN, eleven alloys' lattice constants lay from 0.1% below to 0.8% above the interpolated ones, so an alloy's strains can be out by that much. Two B cations in equal amounts are in rock-salt order, whose gap may be far from a random alloy's. The layers share an AO plane at one interface and a BO₂ plane at the other, and the barriers are the mean of the two. Those planes leave no charge even where the cations' valences differ, so any electron gas is left out.", "definitions": "The barrier for electrons is the second layer's conduction edge less the first's, and that for holes is the first's valence edge less the second's. Of the four methods, the last is the result, and the only one that the check against measurements speaks of. The substrate only sets the lattice in the plane. Strain is positive under tension, against a lattice that in an alloy is interpolated linearly between calculated ones.", "barriers_from_the_first_layer_into_the_second_eV": {"r²SCAN": {"electrons": 0.145, "holes": 0.233}, "HSE06": {"electrons": 0.022, "holes": 0.246}, "dielectric-dependent hybrid": {"electrons": 0.167, "holes": 0.435}, "that hybrid with spin–orbit coupling": {"electrons": 0.028, "holes": 0.436}}, "calculated_alignment": "between straddling and staggered, as one barrier is under 0.1 eV", "layers": [{"material": "Ba₀.₅Ca₀.₅TiO₃", "is_an_ordered_model_of_an_alloy": true, "strains_along_the_cell_vectors_in_the_plane_percent": [-0.02, -0.02], "principal_strains_in_the_plane_percent": [-0.02, -0.02], "strain_along_the_growth_percent": 0.48, "mean_bonds_A": {"Ti–O": 1.962}, "mean_B_O_B_angles_degrees": {"in the plane": 173.9, "across the plane": 169.6}, "electronic_permittivity_r2scan": 5.84, "share_of_exact_exchange": 0.171, "orbitals_of_the_edges_r2scan": {"valence": {"O 2p": 0.991, "Ti 3d": 0.006}, "conduction": {"O 2p": 0.01, "Ti 3d": 0.99}}, "gap_eV": {"r²SCAN": 2.302, "HSE06": 3.372, "dielectric-dependent hybrid": 3.397, "that hybrid with spin–orbit coupling": 3.39}, "structure_before_relaxing_A": {"symbols": ["O", "O", "O", "O", "O", "O", "O", "O", "O", "O", "O", "O", "Ti", "Ti", "Ti", "Ti", "Ba", "Ca", "Ba", "Ca"], "cell": [[5.524, 0.0, 0.0], [0.0, 5.524, 0.0], [0.0, 0.0, 7.813849]], "positions": [[1.2429, 1.5191, -0.195359], [4.0049, 1.2429, 0.195359], [1.5191, 4.2811, -0.195359], [4.2811, 4.0049, 0.195359], [0.276181, 0.0, 1.953462], [2.485819, 2.762, 1.953462], [1.2429, 1.5191, 4.102284], [4.0049, 1.2429, 3.711565], [1.5191, 4.2811, 4.102284], [4.2811, 4.0049, 3.711565], [-0.276181, 0.0, 5.860386], [3.038181, 2.762, 5.860386], [0.0, 0.0, 0.0], [2.762, 2.762, 0.0], [0.0, 0.0, 3.906924], [2.762, 2.762, 3.906924], [2.762, 0.0, 1.953462], [0.0, 2.762, 1.953462], [2.762, 0.0, 5.860386], [0.0, 2.762, 5.860386]]}, "structure_after_relaxing_A": {"symbols": ["O", "O", "O", "O", "O", "O", "O", "O", "O", "O", "O", "O", "Ti", "Ti", "Ti", "Ti", "Ba", "Ca", "Ba", "Ca"], "cell": [[5.524, 0.0, 0.0], [0.0, 5.524, 0.0], [0.0, 0.0, 7.850358]], "positions": [[1.301508, 1.460501, 7.692224], [4.133908, 1.371909, 0.000315], [1.390092, 4.152091, 7.850043], [4.222492, 4.063499, 0.158134], [0.080587, 0.159489, 1.96259], [2.601993, 2.68169, 1.96259], [1.301508, 1.460501, 4.083313], [4.133908, 1.371909, 3.924864], [1.390092, 4.152091, 3.925494], [4.222492, 4.063499, 3.767045], [5.443413, -0.159489, 5.887769], [2.922007, 2.84231, 5.887769], [0.0, 0.0, 0.0], [2.762, 2.762, 0.0], [0.0, 0.0, 3.925179], [2.762, 2.762, 3.925179], [2.775679, -0.013759, 1.96259], [0.046606, 2.715303, 1.96259], [2.748321, 0.013759, 5.887769], [-0.046606, 2.808697, 5.887769]]}}, {"material": "KTaO₃", "is_an_ordered_model_of_an_alloy": false, "strains_along_the_cell_vectors_in_the_plane_percent": [-2.11, -2.11], "principal_strains_in_the_plane_percent": [-2.11, -2.11], "strain_along_the_growth_percent": 0.8, "mean_bonds_A": {"Ta–O": 1.972}, "mean_B_O_B_angles_degrees": {"in the plane": 179.8, "across the plane": 180.0}, "electronic_permittivity_r2scan": 4.86, "share_of_exact_exchange": 0.206, "orbitals_of_the_edges_r2scan": {"valence": {"O 2p": 0.999}, "conduction": {"Ta 5d": 1.0}}, "gap_eV": {"r²SCAN": 2.68, "HSE06": 3.64, "dielectric-dependent hybrid": 3.999, "that hybrid with spin–orbit coupling": 3.854}, "structure_before_relaxing_A": {"symbols": ["O", "O", "O", "O", "O", "O", "O", "O", "O", "O", "O", "O", "Ta", "Ta", "Ta", "Ta", "K", "K", "K", "K"], "cell": [[5.524, 0.0, 0.0], [0.0, 5.524, 0.0], [0.0, 0.0, 8.082705]], "positions": [[1.2429, 1.5191, -0.202078], [4.0049, 1.2429, 0.202078], [1.5191, 4.2811, -0.202078], [4.2811, 4.0049, 0.202078], [0.276186, 0.0, 2.020676], [2.485814, 2.762, 2.020676], [1.2429, 1.5191, 4.24343], [4.0049, 1.2429, 3.839274], [1.5191, 4.2811, 4.24343], [4.2811, 4.0049, 3.839274], [-0.276186, 0.0, 6.062029], [3.038186, 2.762, 6.062029], [0.0, 0.0, 0.0], [2.762, 2.762, 0.0], [0.0, 0.0, 4.041352], [2.762, 2.762, 4.041352], [2.762, 0.0, 2.020676], [0.0, 2.762, 2.020676], [2.762, 0.0, 6.062029], [0.0, 2.762, 6.062029]]}, "structure_after_relaxing_A": {"symbols": ["O", "O", "O", "O", "O", "O", "O", "O", "O", "O", "O", "O", "Ta", "Ta", "Ta", "Ta", "K", "K", "K", "K"], "cell": [[5.524, 0.0, 0.0], [0.0, 5.524, 0.0], [0.0, 0.0, 8.043456]], "positions": [[1.378832, 1.383162, 8.042561], [4.140832, 1.378838, 0.000896], [1.383168, 4.145162, 8.042561], [4.145168, 4.140838, 0.000896], [0.00083, 0.000186, 2.010864], [2.76117, 2.762186, 2.010864], [1.378832, 1.383162, 4.022624], [4.140832, 1.378838, 4.020832], [1.383168, 4.145162, 4.022624], [4.145168, 4.140838, 4.020832], [5.52317, -0.000186, 6.032592], [2.76283, 2.761814, 6.032592], [0.0, 0.0, -0.0], [2.762, 2.762, -0.0], [0.0, 0.0, 4.021728], [2.762, 2.762, 4.021728], [2.761977, -3e-06, 2.010864], [2.3e-05, 2.761997, 2.010864], [2.762023, 3e-06, 6.032592], [-2.3e-05, 2.762003, 6.032592]]}}], "superlattice": {"thicknesses_A": {"Ba₀.₅Ca₀.₅TiO₃": 21.6, "KTaO₃": 26.1}, "atoms_held": [1, 3, 6, 8, 11, 14, 17, 20, 23, 26, 29, 31, 34, 36, 39, 42, 45, 48, 51, 53, 56, 59, 63, 66, 70, 73, 76, 79, 82, 85, 89, 92, 95, 98, 102, 105, 108, 111, 115, 118], "structure_before_relaxing_A": {"symbols": ["O", "O", "O", "O", "O", "O", "O", "O", "O", "O", "O", "O", "O", "O", "O", "O", "O", "O", "O", "O", "O", "O", "O", "O", "O", "O", "O", "O", "O", "O", "O", "O", "O", "Ti", "Ti", "Ti", "Ti", "Ti", "Ti", "Ti", "Ti", "Ti", "Ti", "Ti", "Ba", "Ba", "Ba", "Ca", "Ca", "Ca", "Ba", "Ba", "Ca", "Ca", "Ca", "O", "O", "O", "O", "O", "O", "O", "O", "O", "O", "O", "O", "O", "O", "O", "O", "O", "O", "O", "O", "O", "O", "O", "O", "O", "O", "O", "O", "O", "O", "O", "O", "O", "O", "O", "O", "O", "O", "O", "Ta", "Ta", "Ta", "Ta", "Ta", "Ta", "Ta", "Ta", "Ta", "Ta", "Ta", "Ta", "Ta", "K", "K", "K", "K", "K", "K", "K", "K", "K", "K", "K", "K", "K"], "cell": [[5.524, 0.0, 0.0], [0.0, 5.524, 0.0], [0.0, 0.0, 47.729716]], "positions": [[1.301508, 1.460501, 47.571582], [1.301508, 1.460501, 7.692224], [1.301508, 1.460501, 15.542582], [4.133908, 1.371909, 7.850673], [4.133908, 1.371909, 15.701031], [1.390092, 4.152091, 47.729401], [1.390092, 4.152091, 7.850043], [1.390092, 4.152091, 15.700401], [4.222492, 4.063499, 8.008492], [4.222492, 4.063499, 15.85885], [0.080587, 0.159489, 1.96259], [0.080587, 0.159489, 9.812948], [0.080587, 0.159489, 17.663306], [2.601993, 2.68169, 1.96259], [2.601993, 2.68169, 9.812948], [2.601993, 2.68169, 17.663306], [1.301508, 1.460501, 4.083313], [1.301508, 1.460501, 11.933671], [1.301508, 1.460501, 19.784029], [4.133908, 1.371909, 3.924864], [4.133908, 1.371909, 11.775222], [4.133908, 1.371909, 19.62558], [1.390092, 4.152091, 3.925494], [1.390092, 4.152091, 11.775852], [1.390092, 4.152091, 19.62621], [4.222492, 4.063499, 3.767045], [4.222492, 4.063499, 11.617403], [4.222492, 4.063499, 19.467761], [5.443413, 5.364511, 5.887769], [5.443413, 5.364511, 13.738127], [2.922007, 2.84231, 5.887769], [2.922007, 2.84231, 13.738127], [2.922007, 2.84231, 21.588485], [0.0, 0.0, -0.0], [0.0, 0.0, 7.850358], [0.0, 0.0, 15.700716], [2.762, 2.762, 7.850358], [2.762, 2.762, 15.700716], [0.0, 0.0, 3.925179], [0.0, 0.0, 11.775537], [0.0, 0.0, 19.625895], [2.762, 2.762, 3.925179], [2.762, 2.762, 11.775537], [2.762, 2.762, 19.625895], [2.775679, 5.510241, 1.96259], [2.775679, 5.510241, 9.812948], [2.775679, 5.510241, 17.663306], [0.046606, 2.715303, 1.96259], [0.046606, 2.715303, 9.812948], [0.046606, 2.715303, 17.663306], [2.748321, 0.013759, 5.887769], [2.748321, 0.013759, 13.738127], [5.477394, 2.808697, 5.887769], [5.477394, 2.808697, 13.738127], [5.477394, 2.808697, 21.588485], [1.378832, 1.383162, 23.598453], [1.378832, 1.383162, 31.641909], [1.378832, 1.383162, 39.685365], [4.140832, 1.378838, 23.600244], [4.140832, 1.378838, 31.6437], [4.140832, 1.378838, 39.687156], [4.140832, 1.378838, 0.000896], [1.383168, 4.145162, 23.598453], [1.383168, 4.145162, 31.641909], [1.383168, 4.145162, 39.685365], [4.145168, 4.140838, 23.600244], [4.145168, 4.140838, 31.6437], [4.145168, 4.140838, 39.687156], [4.145168, 4.140838, 0.000896], [0.00083, 0.000186, 25.610212], [0.00083, 0.000186, 33.653668], [0.00083, 0.000186, 41.697124], [2.76117, 2.762186, 25.610212], [2.76117, 2.762186, 33.653668], [2.76117, 2.762186, 41.697124], [1.378832, 1.383162, 27.621972], [1.378832, 1.383162, 35.665428], [1.378832, 1.383162, 43.708884], [4.140832, 1.378838, 27.62018], [4.140832, 1.378838, 35.663636], [4.140832, 1.378838, 43.707092], [1.383168, 4.145162, 27.621972], [1.383168, 4.145162, 35.665428], [1.383168, 4.145162, 43.708884], [4.145168, 4.140838, 27.62018], [4.145168, 4.140838, 35.663636], [4.145168, 4.140838, 43.707092], [5.52317, 5.523814, 21.588484], [5.52317, 5.523814, 29.63194], [5.52317, 5.523814, 37.675396], [5.52317, 5.523814, 45.718852], [2.76283, 2.761814, 29.63194], [2.76283, 2.761814, 37.675396], [2.76283, 2.761814, 45.718852], [0.0, 0.0, 23.599348], [0.0, 0.0, 31.642804], [0.0, 0.0, 39.68626], [2.762, 2.762, 23.599348], [2.762, 2.762, 31.642804], [2.762, 2.762, 39.68626], [2.762, 2.762, -0.0], [0.0, 0.0, 27.621076], [0.0, 0.0, 35.664532], [0.0, 0.0, 43.707988], [2.762, 2.762, 27.621076], [2.762, 2.762, 35.664532], [2.762, 2.762, 43.707988], [2.761977, 5.523997, 25.610212], [2.761977, 5.523997, 33.653668], [2.761977, 5.523997, 41.697124], [2.3e-05, 2.761997, 25.610212], [2.3e-05, 2.761997, 33.653668], [2.3e-05, 2.761997, 41.697124], [2.762023, 3e-06, 21.588484], [2.762023, 3e-06, 29.63194], [2.762023, 3e-06, 37.675396], [2.762023, 3e-06, 45.718852], [5.523977, 2.762003, 29.63194], [5.523977, 2.762003, 37.675396], [5.523977, 2.762003, 45.718852]]}, "structure_after_relaxing_A": {"symbols": ["O", "O", "O", "O", "O", "O", "O", "O", "O", "O", "O", "O", "O", "O", "O", "O", "O", "O", "O", "O", "O", "O", "O", "O", "O", "O", "O", "O", "O", "O", "O", "O", "O", "Ti", "Ti", "Ti", "Ti", "Ti", "Ti", "Ti", "Ti", "Ti", "Ti", "Ti", "Ba", "Ba", "Ba", "Ca", "Ca", "Ca", "Ba", "Ba", "Ca", "Ca", "Ca", "O", "O", "O", "O", "O", "O", "O", "O", "O", "O", "O", "O", "O", "O", "O", "O", "O", "O", "O", "O", "O", "O", "O", "O", "O", "O", "O", "O", "O", "O", "O", "O", "O", "O", "O", "O", "O", "O", "O", "Ta", "Ta", "Ta", "Ta", "Ta", "Ta", "Ta", "Ta", "Ta", "Ta", "Ta", "Ta", "Ta", "K", "K", "K", "K", "K", "K", "K", "K", "K", "K", "K", "K", "K"], "cell": [[5.524, 0.0, 0.0], [0.0, 5.524, 0.0], [0.0, 0.0, 47.729716]], "positions": [[1.370116, 1.374001, 47.717392], [1.301508, 1.460501, 7.692224], [1.290872, 1.471095, 15.554059], [4.133908, 1.371909, 7.850673], [4.124523, 1.36596, 15.709148], [1.358023, 4.135762, 47.779129], [1.390092, 4.152091, 7.850043], [1.396444, 4.161787, 15.708885], [4.222492, 4.063499, 8.008492], [4.226762, 4.059486, 15.855766], [0.051643, 0.103895, 1.982106], [0.080587, 0.159489, 9.812948], [0.066411, 0.144744, 17.668877], [2.659337, 2.71208, 1.972375], [2.601993, 2.68169, 9.812948], [2.618418, 2.694847, 17.668779], [1.316041, 1.451141, 4.051682], [1.301508, 1.460501, 11.933671], [1.316872, 1.444305, 19.745675], [4.150053, 1.381225, 3.932376], [4.133908, 1.371909, 11.775222], [4.174632, 1.425084, 19.63533], [1.386165, 4.131617, 3.935412], [1.390092, 4.152091, 11.775852], [1.334963, 4.109505, 19.632941], [4.220015, 4.061398, 3.81141], [4.222492, 4.063499, 11.617403], [4.20162, 4.083848, 19.511153], [5.452438, 5.373233, 5.896431], [5.443413, 5.364511, 13.738127], [2.910674, 2.833646, 5.894616], [2.922007, 2.84231, 13.738127], [2.872345, 2.817312, 21.609297], [0.011269, -0.003208, -0.05773], [0.0, 0.0, 7.850358], [-0.001376, -0.001747, 15.705248], [2.762, 2.762, 7.850358], [2.763895, 2.763098, 15.705171], [-0.000854, -0.009772, 3.908486], [0.0, 0.0, 11.775537], [-0.003501, 0.014213, 19.630002], [2.76883, 2.761594, 3.948263], [2.762, 2.762, 11.775537], [2.741923, 2.760739, 19.630162], [2.771467, 5.512972, 1.980945], [2.775679, 5.510241, 9.812948], [2.772896, 5.51237, 17.698249], [0.04291, 2.699609, 2.05426], [0.046606, 2.715303, 9.812948], [0.041263, 2.719896, 17.643713], [2.750386, 0.01302, 5.891152], [2.748321, 0.013759, 13.738127], [5.482992, 2.812428, 5.91263], [5.477394, 2.808697, 13.738127], [5.456815, 2.824079, 21.315126], [1.192757, 1.567666, 23.416106], [1.378832, 1.383162, 31.641909], [1.382927, 1.383207, 39.681208], [4.00116, 1.241598, 23.597367], [4.140832, 1.378838, 31.6437], [4.141095, 1.383415, 39.684393], [4.171696, 1.389441, 0.054918], [1.520369, 4.284954, 23.599542], [1.383168, 4.145162, 31.641909], [1.382814, 4.141338, 39.683673], [4.30462, 3.979732, 23.585079], [4.145168, 4.140838, 31.6437], [4.140883, 4.141463, 39.686854], [4.178443, 4.124587, 0.112544], [0.025544, 0.021875, 25.596005], [0.00083, 0.000186, 33.653668], [0.00375, 0.004338, 41.690277], [2.73997, 2.735082, 25.595925], [2.76117, 2.762186, 33.653668], [2.757325, 2.758574, 41.692426], [1.391016, 1.37008, 27.62829], [1.378832, 1.383162, 35.665428], [1.382602, 1.382427, 43.71846], [4.152249, 1.383926, 27.61616], [4.140832, 1.378838, 35.663636], [4.141283, 1.382632, 43.705232], [1.377121, 4.132779, 27.616259], [1.383168, 4.145162, 35.665428], [1.382251, 4.142908, 43.705768], [4.139682, 4.145323, 27.593714], [4.145168, 4.140838, 35.663636], [4.141633, 4.142766, 43.690579], [5.468076, 5.409398, 21.609127], [5.521179, 5.518664, 29.626986], [5.52317, 5.523814, 37.675396], [5.504908, 5.508372, 45.716281], [2.767545, 2.76393, 29.627198], [2.76283, 2.761814, 37.675396], [2.7801, 2.782352, 45.708807], [-0.005387, -0.002553, 23.569735], [0.0, 0.0, 31.642804], [0.000162, 0.000565, 39.707699], [2.759936, 2.763492, 23.569695], [2.762, 2.762, 31.642804], [2.761699, 2.762042, 39.65927], [2.76533, 2.754496, -0.072939], [0.004592, -0.002546, 27.611839], [0.0, 0.0, 35.664532], [-0.00124, -0.000498, 43.748318], [2.763273, 2.756083, 27.611802], [2.762, 2.762, 35.664532], [2.762837, 2.763601, 43.656516], [2.77242, 5.512194, 25.623338], [2.761977, 5.523997, 33.653668], [2.761838, 5.524574, 41.693408], [0.002235, 2.757662, 25.608262], [2.3e-05, 2.761997, 33.653668], [-0.000165, 2.762533, 41.693987], [2.747988, 0.011104, 21.520766], [2.763753, -0.002389, 29.628605], [2.762023, 3e-06, 37.675396], [2.761927, 0.001028, 45.731185], [5.525131, 2.760364, 29.62803], [5.523977, 2.762003, 37.675396], [5.526875, 2.760018, 45.741162]]}}, "run_times": ["r²SCAN relaxation of a strained layer in the DFT code, 4 runs (20 atoms): 23 to 90 s each on 16 vCPUs (AMD EPYC, Intel Xeon).", "r²SCAN bands and permittivity of a strained layer in the DFT code, 2 runs (20 atoms): 101 to 137 s each on 16 vCPUs (AMD EPYC, Intel Xeon).", "r²SCAN, HSE06, dielectric-dependent hybrid and spin–orbit levels of a strained layer in the DFT code, 2 runs (20 atoms): 123 to 190 s each on 16 vCPUs (AMD EPYC, Intel Xeon).", "r²SCAN relaxation of the superlattice (120 atoms): 257 s on 16 vCPUs (Intel Xeon)."]}